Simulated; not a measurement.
{"formula": "PbTi2O6", "space_group": "C2/m", "property": "point defect", "of": {"defect": "Al on Ti's site"}, "method": {"name": "r²SCAN supercell at one k-point, searched from several starting structures in PBEsol, relaxed in VASP, given its energies by single points in our DFT code, corrected for its size, and set against HSE06's band edges", "program": "VASP 6.6.1 for the supercells' structures, with our DFT code for their energies, our DFT code for the band edges and the permittivity, and pydefect 0.10.1 for the correction", "known_error": "Twenty-four acceptors' levels were 0.26 eV from measured ones on average, and mostly too deep; formation energies were 0.5 eV off for Schottky and Frenkel pairs, nearly all in halides, and a like calculation of neutral oxygen vacancies was 0.8 eV off. All those tests but the oxygen vacancies' had VASP's energies for the supercells, and not our DFT code's. The cells weren't relaxed again in our DFT code, which would usually change the energies only slightly."}, "notes": ["Charges from +3 to −1 were calculated, in a supercell of 72 atoms whose images lie 9.8 Å apart. There, at one mean-value k-point, away from Γ, VASP relaxed 14 defect structures with PBEsol, and then, with r²SCAN, the best at each charge that the defect held. A relaxation stops, often at its first step in the second functional, once it is predicted to gain under 4 meV more in the first or 8 meV in the second, and that gain is counted. One that runs out of steps may have up to 50 meV left. The size correction (after Kumagai and Oba) uses a static permittivity of 19 to 50 by axis.", "Only the nearest neighbours are listed, so longer bonds may be left out.", "The remaining notes are on the crystal's structure and ground state.", "The gap in r²SCAN is typically 20 to 30% too narrow, by our tests."], "caution": "Some of these results are doubtful; see the notes after them.", "structure": {"cell": {"a": 9.827, "b": 3.657, "c": 6.711, "beta": 115.84}, "sites": [["Pb", "2a", 0, 0, 0], ["Ti", "4i", 0.177, 0, 0.6155], ["O", "4i", 0.0156, 0, 0.6932], ["O", "4i", 0.2899, 0, 0.4145], ["O", "4i", 0.3484, 0, 0.8946]], "relaxed_in": "r²SCAN", "starting_structure": "a calculated one, made by putting other elements into a structure from the Materials Project or the Crystallography Open Database and relaxing it with the learned potential PET-OMat"}, "values": {"host_band_gap_eV": 2.22, "stable_charges": null, "transition_levels": [{"charges": "+2/+1", "above_valence_band_eV": null, "below_conduction_band_eV": null}, {"charges": "+1/-1", "above_valence_band_eV": null, "below_conduction_band_eV": null}], "formation_energy_with_fermi_level_at_valence_band_top_eV": {"+2": null, "+1": null, "-1": 2.26}, "formation_energy_with_fermi_level_in_mid_gap_eV": 1.15, "growth_for_these_energies": {"chemical_potentials_from_elements_at_0_K_eV": {"Al": -8.18, "Ti": -9.86}, "in_equilibrium_with": ["the phases into which the crystal would decompose, in its place", "solid PbO₂ from the Materials Project", "solid TiO₂ from the Materials Project", "solid Al₂O₃ from the Materials Project", "solid PbTi₃O₇ from the Materials Project"]}, "unpaired_electrons": {"+2": null, "+1": 0, "-1": 0}}, "ground_state": {"method": "r²SCAN", "program": "our DFT code", "energy_above_hull_meV_per_atom": 17, "magnetic_order": "none"}, "notes_on_the_results": {"notes": ["Aligned by the mean electrostatic potential, HSE06's valence-band top lies 0.57 eV below r²SCAN's, and its conduction-band bottom 0.27 eV above r²SCAN's, whose gap is 1.38 eV with the supercell's settings. These values leave out spin–orbit coupling, which widens the ground state's gap by 0.02 eV. Unless it is said below, a deep level stays put while those edges move, so its depth changes by that edge's shift.", "The formation energies and levels are from single points in our DFT code with r²SCAN, at the same k-point, on the structures that VASP relaxed: the perfect cell's and the defect's at charges of +3, +2, +1 and −1, and also as the trapped hole distorts it. The elements' energies are our DFT code's too, as the chemical potentials are. The structures, the spins, the orbitals that decide which states count and the relaxation that follows a capture are VASP's. So are r²SCAN's own gap and band edges above.", "At a charge of −1, it has 6 O at 1.84 to 2.00 Å, where Ti had 6 O at 1.87 to 2.11 Å. At a charge of +2, with one unpaired electron and 87% of the atoms' spin on two O, it has 5 O at 1.75 to 1.90 Å, where Ti had 6 O at 1.87 to 2.11 Å (of which 1 O is now 2.58 Å away), and lies 0.5 Å off the site, and one O atom has moved 1.1 Å off its site, and two O have formed a bond of 1.34 Å.", "At a charge of +1 it or the atoms near it can rearrange, but the best such structure that was found misses being stable by 0.31 eV where it comes nearest: it has 6 O at 1.80 to 2.04 Å, where Ti had 6 O at 1.87 to 2.11 Å, and lies 0.3 Å off the site, and two O have formed a bond of 1.56 Å.", "By these energies the crystal can't form from O₂ at 1000 K and 1 bar (−1.10 eV for O), so, of the growths that its competing phases allow, the one that needs the least of that gas is taken, whether or not it is the best. These energies put the crystal 17 meV per atom above its competing phases of other formulas, which is within the functional's error, so it is taken as level with them, which narrows the chemical potentials' range or fixes them.", "The following capture's numbers are only for information, and aren't settled, since one of its two states is never stable. At a charge of 0 the defect can capture an electron from the conduction-band bottom, which frees 1.54 eV. The atoms then move, by 2.9 amu^½ Å in mass-weighted distance, and give 0.81 eV to phonons, so the emission peaks at 0.72 eV. Of that relaxation, 0.24 eV is the correction for the cell's size, mostly for the ions' polarisation beyond it. The motion and its forces are only those within the cell. By the forces that set off that motion, the phonons' mean energy is 49 meV, and so the Huang–Rhys factor is 17. That makes the band 0.47 eV wide at half its height in the cold, and 0.55 eV at 300 K. The two states' parabolas cross 0.16 eV up, which is the classical barrier to capture without light. Any error in HSE06's gap passes into these energies. This capture is at the level (0/−1), 0.69 eV above the valence-band top and 1.54 eV below the conduction-band bottom. That isn't among the levels above, since the state at a charge of 0 misses being stable by 0.07 eV where it comes nearest. In that state the hole traps itself. 79% of its orbital is on one O. The O's bond to Al, of 1.87 Å, lengthens by 0.05 Å, its bond to Ti, of 2.04 Å, lengthens by 0.22 Å, and its bond to Pb, of 2.10 Å, lengthens by 0.10 Å.", "The closed shell at a charge of +1 came out unstable beside a stable open one, from whose structure it wasn't started. So a lower form or spin of it may have been missed, and its energy and levels aren't settled.", "These numbers aren't settled, and are only for information. With the Fermi level at the valence-band top, the formation energy came out at 1.05 eV at a charge of +1.", "With the Fermi level at the valence-band top, the formation energy is 1.57 eV at a charge of 0. By these runs that charge is never stable.", "With the Fermi level near enough to the valence-band top its energy is below zero, so it would form until it had pushed the Fermi level back.", "With two or more holes, this defect may have a lower structure than the search found, since two O atoms can then bond, and not every pair was tried. So the values that this is likeliest to change aren't given, and the others are for the structures that were found."]}, "run_times": {"this_property": ["Our DFT code, r²SCAN single point, 7 runs: from 9 s (9 atoms, 100 k-points) to 46 s (72 atoms, 1 k-point, spin-polarised, charged cell) on 4 vCPUs (Intel Xeon), summing to 3.1 min.", "Our DFT code, HSE06 single point with band energies (9 atoms, 144 k-points, bands at 1 k-point): 53 s on 16 vCPUs (AMD EPYC).", "Our DFT code, r²SCAN single point with band energies (9 atoms, 225 k-points, bands at 4 k-points): 12 s on 4 vCPUs (AMD EPYC).", "Our DFT code, r²SCAN DFPT Γ-point phonons, permittivity and Born charges with their ground state (9 atoms, 144 k-points, further k-points of its own for the field's response): 31 s on 16 vCPUs (AMD EPYC).", "pydefect, finite-size charge corrections, 24 runs: 2 to 3 s each on 4 vCPUs, summing to 54 s.", "Our DFT code, r²SCAN single point with band energies (9 atoms, 225 k-points, bands at 18 k-points): 36 s on 4 vCPUs (Intel Xeon).", "Its runs, timed or not, include those on the perfect crystal, and any on an element, but not those behind its hull of competing phases."]}}